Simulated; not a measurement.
{"formula": "Na3Ca2TcO6", "space_group": "C2/m", "property": "magnetic ground state among collinear orders", "method": {"name": "r²SCAN", "program": "dft", "known_error": "On insulators without a U in our tests, it told rightly whether a magnet has a net moment or is an antiferromagnet in 124 of 135, missed measured ordered moments by 0.4 μB on average, and gave an order to 9 of 22 that really have none. Its competing phases and elements may have used any of our builds. Put on one zero, their energies agreed within 0.13 meV per atom in nine of ten, but about one magnetic run in fifty ended in another state."}, "notes": ["The moments are spins alone, and a site's is that within a sphere whose radius is about 0.4 of its atom's shortest bond. That holds only a third to three quarters of a 4d or 5d ion's spin.", "A label such as O1 counts that element's sites, in the structure's order."], "caution": "Some of these results are doubtful; see the notes after them.", "values": {"magnetic_order": "ferromagnetic", "kind_of_order_is_decided_in_this_method": false, "net_moment_μB_per_formula_unit": 2.0, "magnetisation_T": 0.15, "site_moments_μB": {"Tc": 1.12, "O1": 0.04, "O2": [0.08, 0.04]}, "list_of_orders_from_another_structure_or_filling": [{"order": "spins opposed in 2/3 of the Tc–Tc pairs at 5.67 Å, none at 5.72 Å and all at 6.58 Å", "energy_meV_per_magnetic_atom": -7.5}, {"order": "spins opposed in none of the Tc–Tc pairs at 5.67 Å, all at 5.72 Å and all at 6.58 Å", "energy_meV_per_magnetic_atom": -2.2}, {"order": "spins opposed in 2/3 of the Tc–Tc pairs at 5.67 Å, all at 5.72 Å and none at 6.58 Å", "energy_meV_per_magnetic_atom": -1.5}, {"order": "spins opposed in 2/3 of the Tc–Tc pairs at 5.67 Å, all at 5.72 Å and all at 6.58 Å", "energy_meV_per_magnetic_atom": -0.9}, {"order": "parallel spins", "energy_meV_per_magnetic_atom": 0}]}, "structure": {"cell": {"a": 5.665, "b": 9.836, "c": 5.725, "beta": 109.38}, "sites": [["Na", "2a", 0, 0, 0], ["Na", "4g", 0, 0.3376, 0], ["Ca", "4h", 0, 0.168, 0.5], ["Tc", "2d", 0, 0.5, 0.5], ["O", "4i", 0.2821, 0, 0.7042], ["O", "8j", 0.2179, 0.3539, 0.7146]], "relaxed_in": "r²SCAN", "starting_structure": "a calculated one from the Alexandria database"}, "ground_state": {"method": "r²SCAN", "program": "dft", "energy_above_hull_meV_per_atom": 1}, "notes_on_the_results": {"notes": ["By their coarse meshes of k-points, the list's energies can be several meV off.", "The runs in the list of orders had another structure, spin state or filling of the orbitals than the ground state, so their energies don't measure the coupling of its spins.", "The magnetic order is undecided, since the lowest states are too close to rank with confidence. One of them has opposed spins and no net moment, and the values are for another.", "This is the lowest state found from seven collinear starts. The list's distances and energies, per Tc, are from rougher runs with fewer k-points, on the structure to which parallel spins first relaxed. With the two compared states relaxed and with the full k-points, the best other state lies 0.2 meV per Tc higher. The gap depends on the order: in r²SCAN and on the same k-points, another state, with opposed spins and no net moment, has a gap that is 0.13 eV wider. The list leaves out further states, from +1.8 up. In the list, the state at 0 is a metal.", "Parallel spins gain 52 meV per Tc by a distortion that changes the crystal's symmetry, to which an opposed order led, and the comparison allows for that.", "A distortion to a lower symmetry shifts atoms by up to 0.04 Å, which is averaged out in the structure that is given. Before that averaging, Tc has 6 O (2 at 1.96, 2 at 1.98 and 2 at 2.07 Å).", "Without a U, the gap in r²SCAN of a compound with moments on an open d shell can be several times too narrow."]}}